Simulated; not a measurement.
{"formula": "CsSb2F11", "space_group": "P2_1/c", "property": "band gap under pressure", "method": {"name": "r²SCAN, from cells of slightly less and more volume with the shape and atoms relaxed, at 0 K", "program": "dft", "known_error": "In our tests of r²SCAN on nine mostly stiff crystals without moments, the gap's dE/d ln V was on average 1.0 eV from the measured one and its dE/dP 7 meV per GPa, though a soft crystal's error per GPa can be many times that."}, "notes": ["The slopes leave out spin–orbit coupling, which can change them.", "The remaining notes are on the crystal's structure and ground state.", "The gap of a halide in r²SCAN is typically 25 to 35% too narrow, by our tests."], "caution": "Some of these results are doubtful; see the notes after them.", "values": {"gap_slope_with_pressure_meV_per_GPa": -45.0, "gap_slope_with_log_volume_eV": 0.45, "least_direct_gap_slope_with_log_volume_eV": 0.48, "hydrostatic_bulk_modulus_GPa": 10.0}, "structure": {"cell": {"a": 7.73, "b": 14.263, "c": 9.558, "beta": 114.52}, "sites": [["Cs", "4e", 0.2358, 0.1297, 0.2248], ["Sb", "4e", 0.2223, 0.6947, 0.807], ["Sb", "4e", 0.2349, 0.0486, 0.7585], ["F", "4e", 0.0081, 0.6284, 0.8438], ["F", "4e", 0.0199, 0.7369, 0.6267], ["F", "4e", 0.0831, 0.5513, 0.1467], ["F", "4e", 0.1489, 0.0244, 0.9127], ["F", "4e", 0.1779, 0.7038, 0.4125], ["F", "4e", 0.2412, 0.5851, 0.706], ["F", "4e", 0.2871, 0.0862, 0.592], ["F", "4e", 0.3468, 0.1596, 0.8627], ["F", "4e", 0.3826, 0.6398, 0.9947], ["F", "4e", 0.4162, 0.7433, 0.2758], ["F", "4e", 0.4537, 0.5254, 0.3445]], "relaxed_in": "r²SCAN", "starting_structure": "a calculated one from the Materials Project"}, "ground_state": {"method": "r²SCAN", "program": "dft", "energy_above_hull_meV_per_atom": 0, "band_gap_eV": 5.72, "band_gap_with_spin_orbit_eV": 5.73, "magnetic_order": "none"}, "notes_on_the_results": {"notes": ["With 2% less and more volume (steps of 0.02 in ln V), and the shape and atoms relaxed, the pressure changes by +0.22 and −0.18 GPa, which is a bulk modulus of 10.0 GPa. Each 1% of volume changes a by 0.19%, b by 0.37% and c by 0.42%, and the angles too.", "The r²SCAN gap changes by −9 meV when squeezed and by +9 meV when stretched, so dE/d ln V is 0.45 eV and dE/dP is −45.0 meV per GPa.", "The least direct gap changes by −9 meV when squeezed and by +10 meV when stretched, so its dE/d ln V is 0.48 eV and its dE/dP is −47.6 meV per GPa.", "A slope of under 1 eV in the volume is within the method's error, so even its sign is unsure."]}, "run_times": {"this_property": ["r²SCAN relaxation in a fixed cell, 9 runs (56 atoms, 48 k-points): from 34 s (4 steps) to 2.8 min (6 steps) on 16 vCPUs, summing to 15 min.", "r²SCAN single point with band energies, 3 runs (56 atoms, 12 k-points): from 16 s to 36 s (both of those: bands at 22 k-points) on 16 vCPUs, summing to 81 s.", "Together these used 4.4 vCPU-hours."]}}